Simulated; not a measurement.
{"formula": "RbSiSe3", "space_group": "P-1", "property": "refractive index and optical absorption", "method": {"name": "r²SCAN+rVV10 by independent particles, moved to HSE06's gap, without excitons, local fields, phonons or spin–orbit coupling", "program": "dft", "known_error": "In our tests on 54 crystals with direct gaps over 1.2 eV, it missed the refractive index measured below the gap by 3% on average, while Abbe numbers were about a quarter too high, and absorption near the edge was often only half the measured."}, "notes": ["Local fields, which are strong in a molecule or a molecular ion, would lower the index most along its bonds, and can halve the birefringence.", "The onsets share the error of HSE06's gap. In our tests on 150 semiconductors to which it gave 1 to 4 eV, HSE06 missed the measured gap by 0.3 eV on average, and was up to about 1 eV too narrow in ionic ones.", "Coordinates of k are in the reciprocal axes of the conventional cell.", "The remaining notes are on the crystal's structure and ground state.", "The gap in r²SCAN+rVV10 is typically 20 to 30% too narrow, by our tests."], "values": {"refractive_index_at_long_wavelengths": 2.38, "electronic_permittivity": 5.66, "refractive_index_at_589_nm": 2.65, "refractive_index_at_589_nm_by_polarisation": {"at 6° from c": 2.26, "at 25° from b": 2.4, "at 46° from a": 3.19}, "birefringence_at_long_wavelengths": 0.541, "birefringence_at_589_nm": 0.931, "abbe_number": null, "onset_of_direct_absorption_at_1_per_μm_eV": 2.55, "onset_above_band_gap_eV": 0.19, "onset_of_direct_absorption_at_10_per_μm_eV": 2.68, "direct_absorption_at_589_nm_per_μm": 0, "efficiency_of_an_ideal_solar_cell_0.5_μm_thick_by_direct_absorption_percent": 10.5}, "structure": {"cell": {"a": 6.773, "b": 7.249, "c": 7.265, "alpha": 103.9, "beta": 100.78, "gamma": 114.94}, "sites": [["Rb", "2i", 0.2241, 0.3391, 0.1812], ["Si", "2i", 0.1468, 0.8871, 0.4395], ["Se", "2i", 0.1928, 0.6613, 0.6013], ["Se", "2i", 0.2427, 0.2155, 0.678], ["Se", "2i", 0.3013, 0.8962, 0.1989]], "relaxed_in": "r²SCAN+rVV10", "starting_structure": "a calculated one from the Alexandria database"}, "ground_state": {"method": "r²SCAN+rVV10", "program": "dft", "energy_above_hull_meV_per_atom": 35, "magnetic_order": "none"}, "notes_on_the_results": {"notes": ["Every transition is moved up by 0.60 eV, which makes the least direct gap 2.55 eV, as in HSE06. The band gap in HSE06 is 2.36 eV, and without phonons nothing is absorbed between the two.", "The transition across r²SCAN+rVV10's least direct gap, at a point near k = (0.06, −0.16, 0.03), is weak: its Kane energy 2|p|²/m is 0.44 eV, as a mean over polarisations. The first transition at that point whose mean Kane energy is 1 eV or more lies 0.39 eV higher.", "Some polarisation reaches 1 per μm at 2.55 eV, and at 2.76 eV all of them do, a spread of 0.21 eV. The first polarisation lies at 22° from a and the last at 14° from c, 80° apart.", "Up to 10 eV, the mean ε₂, smoothed by 0.1 eV, has peaks of 6.2 at 3.2 eV and 8.0 at 7.2 eV.", "The mean index rises by 0.5187 from 656 to 486 nm, for an Abbe number of 3.2, which doesn't count, since the crystal absorbs at or near those wavelengths.", "Sunlight (AM1.5G) offers 8.0 mA/cm² above the band gap of 2.36 eV, of which a film 500 nm thick on a mirror, with no reflection at its front, absorbs 5.6 by direct transitions. With only the radiative loss of a perfect absorber with that gap, a film's efficiency would be 10.5%."]}, "run_times": {"this_property": ["HSE06 single point with band energies (10 atoms, 36 k-points, bands at 10 k-points): 27 s on 16 vCPUs (Intel Xeon).", "r²SCAN+rVV10 single point with independent-particle optics (10 atoms, 4×4×4 k-mesh, 114 bands, k·p interpolation between the k-points): 2.6 min on 4 vCPUs (Intel Xeon).", "r²SCAN+rVV10 single point with independent-particle optics (10 atoms, 4×4×4 k-mesh, 1 k-point for the optics, 20 empty bands): 53 s on 4 vCPUs (Intel Xeon).", "Together these used 21 vCPU-minutes."]}}